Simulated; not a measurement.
{"formula": "C8H8N4O2", "space_group": "P-1", "property": "orbital make-up of the electronic states", "method": {"name": "r²SCAN+rVV10, with Löwdin's projections of the states", "program": "our DFT code", "known_error": "In our tests on 61 crystals, our DFT code and VASP agreed within 0.05 eV on a centre and 1 point on a share nine times in ten, but another choice of orbitals often changes a share by 10 to 60% of itself, and typically moves a centre by 0.1 eV, or by 0.3 for an early metal's d and 0.7 for a metal's p."}, "notes": ["Our DFT code projects the states on free atoms' orbitals, made orthogonal by Löwdin's method, and our own script averages over energy, so counts and shares are approximate.", "A shell's centre is the mean energy of the middle 80% of its filled states, over all its element's atoms, and its marks are the means around their 10% and 90% points. Its count includes its share of the bonds, so a formally empty shell has one too.", "Energies are from the valence-band top, and states are counted down to −12 eV. A shell may have gaps between its marks, so its centre is a mean and needn't be a level. Weight in a distant band can pull a mark far out, and the centre too.", "The shares of the highest filled and the lowest empty state are means over any states that are degenerate with them. Those within 0.3 eV can differ, since a flatter band nearby can outweigh that state.", "The rest of the states lies in shells that aren't named, such as most elements' outer s, or in no orbital, as between the atoms.", "The remaining notes are on the crystal's structure and ground state.", "In a crystal of molecules, the gap in r²SCAN+rVV10 was typically 35 to 45% narrower than by G₀W₀ in our tests."], "caution": "Some of these results are doubtful; see the notes after them.", "values": {"filled_shells": {"C 2p": {"electrons_per_atom": 2.6, "centre_eV": -5.41, "lower_mark_eV": -10.0, "upper_mark_eV": -1.3}, "H 1s": {"electrons_per_atom": 0.6, "centre_eV": -7.02, "lower_mark_eV": -10.5, "upper_mark_eV": -3.6}, "O 2p": {"electrons_per_atom": 4.7, "centre_eV": -4.86, "lower_mark_eV": -9.2, "upper_mark_eV": -1.6}, "N 2p": {"electrons_per_atom": 3.4, "centre_eV": -5.55, "lower_mark_eV": -10.2, "upper_mark_eV": -1.4}}, "shares_within_0.3_eV_of_the_valence_band_top_percent": {"C 2p": 47, "N 2p": 35, "O 2p": 17, "the rest": 1}, "shares_within_0.3_eV_of_the_conduction_band_bottom_percent": {"C 2p": 65, "N 2p": 26, "O 2p": 3, "H 1s": 1, "the rest": 5}, "shares_of_the_highest_filled_state_percent": {"C 2p": 44, "N 2p": 37, "O 2p": 18, "the rest": 1}, "shares_of_the_lowest_empty_state_percent": {"C 2p": 65, "N 2p": 26, "O 2p": 3, "H 1s": 1, "the rest": 6}}, "structure": {"cell": {"a": 6.483, "b": 7, "c": 9.654, "alpha": 105.18, "beta": 101.38, "gamma": 108.43}, "sites": [["C", "2i", 0.0854, 0.0242, 0.2931], ["C", "2i", 0.0634, 0.2667, 0.0024], ["C", "2i", 0.1482, 0.0845, 0.7833], ["C", "2i", 0.1703, 0.8421, 0.0762], ["C", "2i", 0.1565, 0.418, 0.1567], ["C", "2i", 0.1986, 0.6306, 0.3872], ["C", "2i", 0.2202, 0.2269, 0.9294], ["C", "2i", 0.2435, 0.9854, 0.2225], ["H", "2i", 0.0394, 0.2047, 0.4672], ["H", "2i", 0.2251, 0.6361, 0.6828], ["H", "2i", 0.2535, 0.477, 0.78], ["H", "2i", 0.2712, 0.0551, 0.7282], ["H", "2i", 0.2941, 0.8162, 0.0212], ["H", "2i", 0.4012, 0.3091, 0.9888], ["H", "2i", 0.4244, 0.0717, 0.2826], ["H", "2i", 0.4416, 0.2699, 0.5576], ["O", "2i", 0.1641, 0.1692, 0.4348], ["O", "2i", 0.1631, 0.725, 0.5032], ["N", "2i", 0.0397, 0.4829, 0.2528], ["N", "2i", 0.1958, 0.5946, 0.773], ["N", "2i", 0.3772, 0.5172, 0.2246], ["N", "2i", 0.3998, 0.646, 0.3646]], "relaxed_in": "r²SCAN+rVV10", "starting_structure": "a measured one from the Crystallography Open Database"}, "ground_state": {"method": "r²SCAN+rVV10", "program": "our DFT code", "energy_above_hull_meV_per_atom": 235, "magnetic_order": "none"}, "notes_on_the_results": {"notes": ["What a shell has below the lowest energy that is counted, as in the 2s bands of N, O and F, is left out, so its count can be short. That limit may run through a band here, so the marks and centres of H 1s and N 2p may depend on it.", "The remaining notes are on the crystal's structure and ground state.", "Its volume ends 6% smaller than in the measured structure from which it began. The calculation leaves out thermal and zero-point expansion."]}, "run_times": {"this_property": ["Our DFT code, r²SCAN+rVV10 single point with density of states (44 atoms, 60 k-points, 630-point k-mesh for the density of states): 92 s on 16 vCPUs (AMD EPYC)."]}}